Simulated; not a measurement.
{"material": "amorphous Si₇₆Ba₁₄Al₁₀ oxynitride with 16% N", "nominal_atomic_percent": {"Al": 3.74, "Ba": 5.23, "N": 10.02, "O": 52.61, "Si": 28.4}, "how_its_cells_were_made": "The learned potential PET-MAD-S 1.6 cooled 6 melts of about 101 atoms (starting temperature 3800 to 4500 K) at 83 to 99 K/ps, with its pressure corrected to DFT's, to 45% of their starting temperature, and then to 300 K in a few ps. VASP, in r²SCAN+rVV10 without spin, then relaxed each glass's atoms and volume at 0 K. Springs kept the hot anions from pairing. So fast a quench leaves more disorder than a real glass has, and the composition may really crystallise or unmix.", "cell": "Number 3 of 6. One cell's values scatter about the glass's.", "atoms_in_the_cell": {"Al": 4, "Ba": 5, "N": 10, "O": 52, "Si": 28}, "structure": {"method": "A learned potential's quench, last relaxed in r²SCAN+rVV10 by our DFT code.", "cubic_cell_side_angstrom": 11.251, "positions_angstrom": {"Al": [[7.14, 2.27, 0.59], [7.44, 2.18, 3.67], [6.01, 9.5, 0.22], [4.18, 4.17, 6.44]], "Ba": [[3.18, 0.77, 4.65], [1.79, 0.45, 8.91], [2.93, 8.07, 3.2], [10.19, 3.96, 9.74], [10.09, 5.55, 5.2]], "N": [[2.4, 0.64, 0.13], [6.74, 9.76, 9.81], [7.8, 7.14, 2.39], [9.98, 5.38, 1.9], [5.18, 11.07, 0.83], [5.6, 3.08, 7.23], [0.81, 9.53, 0.45], [7.4, 9.44, 4.62], [5.54, 7.87, 3.34], [7.16, 9.74, 1.75]], "O": [[0.75, 7.05, 10.58], [9.86, 7.82, 0.66], [3.7, 4.15, 2.57], [9.6, 8.22, 5.91], [0.46, 7.86, 4.48], [8.34, 0.97, 4.55], [1.37, 6.99, 7.76], [7.36, 1.21, 10.55], [7.46, 6.95, 5.72], [10.06, 0.75, 6.56], [3.13, 3.62, 5.03], [8.41, 0.12, 8.46], [5.4, 5.84, 1.49], [0.7, 9.34, 6.57], [7.45, 7.22, 8.96], [1.26, 5.01, 3.35], [5.04, 8.07, 0.14], [2.77, 10.61, 2.24], [10.76, 2.91, 1.94], [0.81, 7.11, 1.84], [7.6, 4.52, 6.16], [3.24, 6.17, 11.18], [5.79, 2.77, 3.71], [10.6, 1.67, 8.92], [8.6, 3.48, 3.36], [5.63, 5.76, 10.18], [5.63, 11.1, 3.63], [2.86, 4.78, 7.35], [0.08, 4.78, 7.26], [0.38, 0.43, 2.09], [5.72, 3.18, 1.0], [4.83, 9.78, 5.75], [1.72, 2.48, 3.21], [8.54, 3.33, 0.67], [5.76, 0.66, 8.59], [1.13, 4.81, 0.69], [8.43, 2.6, 7.66], [7.53, 4.6, 8.85], [3.12, 7.91, 5.99], [7.54, 9.16, 7.25], [2.93, 9.35, 7.84], [5.28, 8.22, 7.91], [10.86, 1.64, 4.29], [4.0, 1.65, 2.25], [8.18, 5.95, 11.11], [6.13, 0.64, 6.02], [5.13, 5.6, 6.09], [10.42, 10.35, 4.62], [7.26, 1.26, 2.09], [1.5, 4.91, 9.44], [3.68, 1.2, 7.06], [6.5, 5.31, 3.86]], "Si": [[6.74, 8.63, 8.57], [7.18, 5.88, 9.81], [6.22, 6.46, 2.75], [4.89, 3.02, 2.36], [6.32, 11.14, 2.1], [6.57, 5.62, 5.44], [5.26, 1.4, 7.25], [3.67, 0.43, 1.19], [7.99, 8.47, 5.87], [1.46, 5.32, 7.83], [4.21, 8.82, 6.89], [0.23, 8.05, 0.55], [1.45, 10.86, 1.12], [7.08, 0.13, 9.4], [9.83, 0.58, 4.98], [6.16, 10.56, 5.08], [0.28, 1.83, 2.83], [9.37, 3.76, 1.98], [1.87, 8.31, 7.04], [4.82, 6.49, 0.13], [2.47, 3.88, 3.59], [9.39, 1.28, 7.95], [0.45, 5.53, 1.98], [7.03, 8.65, 3.01], [7.19, 3.65, 7.5], [10.93, 8.96, 5.3], [8.91, 6.65, 1.21], [1.74, 5.79, 10.77]]}}, "density": {"method": "The volume that VASP's r²SCAN+rVV10 gave after the learned potential's quench.", "known_error": "It was 4% from the measured density (root mean square) in 45 oxide glasses and dense films.", "g_per_cm3": 2.98}, "thermal_conductivity": {"method": "Calculated by the harmonic theory of Allen and Feldman, in r²SCAN+rVV10 without spin, by our plane-wave PAW DFT code. That relaxed the cell's atoms again at its volume, to 0.003 eV/Å, and found its force constants by perturbation theory, at 500 eV and Γ. They were interpolated to 4×4×4 wavevectors, with the long-ranged forces of the Born charges. A mode's diffusivity sums its couplings to the others by the heat flux, and we gave that sum's delta function a Gaussian's standard deviation of 1.5 meV, which is four spacings of the lower half of the modes. The modes have Bose–Einstein statistics, and the structure is frozen at every temperature. Anharmonicity, the long free paths of sound waves, any electrons' heat and a film's interfaces are left out.", "known_error": "It usually reads low, and it failed its check on films. For about 55 bulk oxide glasses at room temperature, it gave a median 0.8 of the measured value, and 0.65 to 1.1 for eight in ten. About a quarter of those were measured as diffusivities, which we multiplied by our own heat capacities. For 19 oxide and nitride films the median was 0.8 too, but that range was 0.5 to 1.6, and it predicted the changes between one laboratory's films no better than assuming none. In–Zn and In–Ga–Zn oxides read 0.45 to 0.75, and no oxide of Hf or Zr could be checked. Other temperatures are nearly unchecked, and the cold values can be much lower still, as Si₃N₄'s was at 100 K.", "at_300_k_w_per_m_k": 0.831, "along_x_y_and_z_at_300_k_w_per_m_k": [0.91, 0.81, 0.773], "by_temperature_w_per_m_k": {"100 K": 0.396, "150 K": 0.562, "200 K": 0.68, "250 K": 0.766, "300 K": 0.831, "400 K": 0.921, "500 K": 0.976, "600 K": 1.01}}, "dielectric_response": {"method": "Perturbation theory in r²SCAN+rVV10 by our DFT code, on a shifted 2×2×2 mesh, with the ions' part from the harmonic modes at Γ. One soft mode can dominate that part in a cell.", "known_error": "These weren't themselves checked against measurements. In 356 oxide cells both constants were a median 2% above those of a method in VASP, whose static constant erred by about 25% against measured oxides. That one was 1.6 to 1.8 times too high for five of nine films with much La or Zr, and only 0.4 to 0.6 of the four highest measured constants, those of Nb₂O₅, SrTa₂O₆, LaLuO₃ and a bismuth borate.", "electronic_dielectric_constant": 2.6, "static_dielectric_constant": 6.57, "mean_born_charges_e": {"Al": 2.71, "Ba": 2.63, "N": -2.05, "O": -1.76, "Si": 3.13}}, "run_times": ["r²SCAN+rVV10 relaxation, perturbation theory with a field and Allen–Feldman sums in our DFT code (99 atoms): 466 s on 16 vCPUs (AMD EPYC)."]}